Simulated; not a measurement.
{"formula": "Ba5Sb8S17", "space_group": "C2/c", "property": "electric field gradients and quadrupole couplings", "method": {"name": "r²SCAN+rVV10", "program": "dft", "known_error": "In our tests on 74 crystals, 83 quadrupole couplings of various elements lay typically 10% from the measured ones, and within 25% four times in five, though small ones can be far off."}, "notes": ["The gradients are for atoms at rest. Vzz is the tensor's principal value of largest size. A coupling is the size of eQVzz/h, for the isotope's tabulated quadrupole moment Q (Stone, IAEA, INDC(NDS)-0833, 2021). A site's number counts its element's sites in the structure's order.", "Spin–orbit coupling is left out, which can move the gradients at and beside Sb. In our tests it moved some heavy elements' by next to nothing, and Bi's in Bi₂Se₃ by over half.", "The remaining notes are on the crystal's structure and ground state.", "The gap in r²SCAN+rVV10 is typically 20 to 30% too narrow, by our tests."], "caution": "Some of these results are doubtful; see the notes after them.", "values": {"sites": {"Ba1": {"Vzz_1e21_V_per_m2": 11.4, "asymmetry": 0.42, "isotope": "137Ba", "quadrupole_coupling_size_MHz": 65.1, "highest_NQR_line_MHz": 33.5}, "Ba2": {"Vzz_1e21_V_per_m2": 3.57, "asymmetry": 0.28, "isotope": "137Ba", "quadrupole_coupling_size_MHz": 20.3, "highest_NQR_line_MHz": 10.3}, "Ba3": {"Vzz_1e21_V_per_m2": -5.95, "asymmetry": 0.38, "isotope": "137Ba", "quadrupole_coupling_size_MHz": 33.9, "highest_NQR_line_MHz": 17.4}, "Sb1": {"Vzz_1e21_V_per_m2": -22.4, "asymmetry": 0.5, "Vzz_axis": "at 33° to its shortest bond (to S)", "isotope": "121Sb", "quadrupole_coupling_size_MHz": 295, "highest_NQR_line_MHz": 84.7}, "Sb2": {"Vzz_1e21_V_per_m2": -23.3, "asymmetry": 0.63, "Vzz_axis": "at 37° to its shortest bond (to S)", "isotope": "121Sb", "quadrupole_coupling_size_MHz": 306, "highest_NQR_line_MHz": 86.2}, "Sb3": {"Vzz_1e21_V_per_m2": -28.4, "asymmetry": 0.37, "Vzz_axis": "at 38° to its shortest bond (to S)", "isotope": "121Sb", "quadrupole_coupling_size_MHz": 372, "highest_NQR_line_MHz": 109}, "Sb4": {"Vzz_1e21_V_per_m2": -23.2, "asymmetry": 0.19, "Vzz_axis": "at 37° to its shortest bond (to S)", "isotope": "121Sb", "quadrupole_coupling_size_MHz": 305, "highest_NQR_line_MHz": 90.8}, "S1": {"Vzz_1e21_V_per_m2": -12.9, "asymmetry": 0.31, "isotope": "33S", "quadrupole_coupling_size_MHz": 21.6, "highest_NQR_line_MHz": 11.0}, "S2": {"Vzz_1e21_V_per_m2": -10.1, "asymmetry": 0.86, "isotope": "33S", "quadrupole_coupling_size_MHz": 17.0, "highest_NQR_line_MHz": 9.49}, "S3": {"Vzz_1e21_V_per_m2": 11.7, "asymmetry": 0.99, "isotope": "33S", "quadrupole_coupling_size_MHz": 19.6, "highest_NQR_line_MHz": 11.3}, "S4": {"Vzz_1e21_V_per_m2": 12.6, "asymmetry": 0.12, "isotope": "33S", "quadrupole_coupling_size_MHz": 21.1, "highest_NQR_line_MHz": 10.6}, "S5": {"Vzz_1e21_V_per_m2": -12.4, "asymmetry": 0.84, "isotope": "33S", "quadrupole_coupling_size_MHz": 20.7, "highest_NQR_line_MHz": 11.5}, "S6": {"Vzz_1e21_V_per_m2": 12.8, "asymmetry": 0.59, "isotope": "33S", "quadrupole_coupling_size_MHz": 21.5, "highest_NQR_line_MHz": 11.3}, "S7": {"Vzz_1e21_V_per_m2": 11.0, "asymmetry": 0.46, "isotope": "33S", "quadrupole_coupling_size_MHz": 18.4, "highest_NQR_line_MHz": 9.52}, "S8": {"Vzz_1e21_V_per_m2": 13.7, "asymmetry": 0.08, "isotope": "33S", "quadrupole_coupling_size_MHz": 23.1, "highest_NQR_line_MHz": 11.5}, "S9": {"Vzz_1e21_V_per_m2": -12.9, "asymmetry": 0.65, "isotope": "33S", "quadrupole_coupling_size_MHz": 21.7, "highest_NQR_line_MHz": 11.6}}}, "structure": {"cell": {"a": 14.022, "b": 12.102, "c": 20.166, "beta": 104.75}, "sites": [["Ba", "4e", 0, 0.2088, 0.25], ["Ba", "8f", 0.2241, 0.3669, 0.8093], ["Ba", "8f", 0.2238, 0.0778, 0.935], ["Sb", "8f", 0.0104, 0.4689, 0.9058], ["Sb", "8f", 0.019, 0.1906, 0.0364], ["Sb", "8f", 0.0503, 0.1266, 0.672], ["Sb", "8f", 0.2253, 0.3184, 0.4162], ["S", "4e", 0, 0.73, 0.25], ["S", "8f", 0.0985, 0.4145, 0.5019], ["S", "8f", 0.1133, 0.421, 0.3258], ["S", "8f", 0.1131, 0.3051, 0.1307], ["S", "8f", 0.1177, 0.1491, 0.4003], ["S", "8f", 0.1227, 0.0224, 0.0648], ["S", "8f", 0.1302, 0.3132, 0.9366], ["S", "8f", 0.1446, 0.0162, 0.7649], ["S", "8f", 0.1745, 0.2679, 0.6586]], "relaxed_in": "r²SCAN+rVV10", "starting_structure": "a calculated one from the Open Quantum Materials Database"}, "ground_state": {"method": "r²SCAN+rVV10", "program": "dft", "energy_above_hull_meV_per_atom": 30, "magnetic_order": "none"}, "notes_on_the_results": {"notes": ["By Löwdin's projections, Sb2's p orbital along the axis of Vzz holds 0.93 electrons, and the two across it 0.73 each on average; Sb3's p orbital along the axis of Vzz holds 0.98 electrons, and the two across it 0.73 each on average; Sb4's p orbital along the axis of Vzz holds 0.94 electrons, and the two across it 0.74 each on average. These counts move charge from anions to cations, so they compare only between sites with like neighbours, and to about 0.03 electron. In our tests such counts followed large changes of a gradient, but not always those of about 10%.", "Where the asymmetry is near 1, Vzz's sign and axis say little."]}, "run_times": {"this_property": ["r²SCAN+rVV10 single point with electric field gradients (60 atoms, 24 k-points): 76 s on 16 vCPUs (Intel Xeon).", "r²SCAN+rVV10 single point (60 atoms, 24 k-points): 1.9 min on 16 vCPUs (Intel Xeon).", "Together these used 50 vCPU-minutes."]}}